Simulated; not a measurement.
{"series": "on bare Ge(100), with buckled dimers (p(2×2)): first MMe₃ dissociates at its bond to Me; and in this step the fragment gives Me to the face", "what_changes": "the central atom M", "about": "These values are gathered from the members' own records, and the series may have further members that aren't given here. A pair of members is compared in the methods that have both. The methods disagree on it if two put it in opposite orders, each by more than any stated margin, and it's otherwise too close to tell if one is within that margin. Signs are counted likewise. A percentage is null where the mean size is within the margin. Agreement between methods doesn't show that they're right.", "quantities": [{"quantity": "the barrier from the lowest earlier minimum on the surface to the saddle, in eV", "methods_and_checks": ["Plane-wave PAW DFT on slabs in the DFT code, with no zero-point terms. A learned potential proposed the structures, r²SCAN+rVV10 converged them, and any other method is a single point on those. This sort of step hasn't been checked against measurements. Where 17 of our saddles' energies from the gas were set against experiments, mostly for small molecules on silicon and metals, r²SCAN+rVV10 was off by 0.38 eV on average (70% of their mean size), and too low in 16. On the same structures the error was 0.30 eV (55%) in rev-vdW-DF2, 0.28 eV (51%) in RPBE. RPBE has no dispersion term, so can put a state that dispersion binds, as it does a large adsorbed molecule, far too high. The methods' agreement is therefore also counted without it."], "members": [{"member": "Al", "r²SCAN+rVV10": 0.78, "HSE06-D3(BJ)": 0.81, "rev-vdW-DF2": 0.73, "RPBE": 0.84}, {"member": "In", "r²SCAN+rVV10": 0.37, "HSE06-D3(BJ)": 0.34, "rev-vdW-DF2": 0.33, "RPBE": 0.37}], "agreement": {"margin": 0.03, "all methods but RPBE": {"on_each_member's_sign": {"agree": 2, "disagree": 0}, "on_each_pair's_order": {"agree": 1, "disagree": 0}}, "all methods": {"on_each_member's_sign": {"agree": 2, "disagree": 0}, "on_each_pair's_order": {"agree": 1, "disagree": 0}}, "HSE06-D3(BJ) against r²SCAN+rVV10": {"on_each_member's_sign": {"agree": 2, "disagree": 0}, "on_each_pair's_order": {"agree": 1, "disagree": 0}, "mean_difference": 0.0, "mean_absolute_difference_as_percent_of_the_mean_size": 5.2, "mean_absolute_difference_in_changes_between_members_as_percent_of_their_mean_size": 14.6}, "rev-vdW-DF2 against r²SCAN+rVV10": {"on_each_member's_sign": {"agree": 2, "disagree": 0}, "on_each_pair's_order": {"agree": 1, "disagree": 0}, "mean_difference": -0.045, "mean_absolute_difference_as_percent_of_the_mean_size": 7.8, "mean_absolute_difference_in_changes_between_members_as_percent_of_their_mean_size": 2.4}, "RPBE against r²SCAN+rVV10": {"on_each_member's_sign": {"agree": 2, "disagree": 0}, "on_each_pair's_order": {"agree": 1, "disagree": 0}, "mean_difference": 0.03, "mean_absolute_difference_as_percent_of_the_mean_size": 5.2, "mean_absolute_difference_in_changes_between_members_as_percent_of_their_mean_size": 14.6}}}, {"quantity": "the largest rise on the whole way from the reactants to the products, any desorption included, in eV", "methods_and_checks": ["Plane-wave PAW DFT on slabs in the DFT code, with no zero-point terms. A learned potential proposed the structures, r²SCAN+rVV10 converged them, and any other method is a single point on those. This sort of step hasn't been checked against measurements. Where 17 of our saddles' energies from the gas were set against experiments, mostly for small molecules on silicon and metals, r²SCAN+rVV10 was off by 0.38 eV on average (70% of their mean size), and too low in 16. On the same structures the error was 0.30 eV (55%) in rev-vdW-DF2, 0.28 eV (51%) in RPBE. RPBE has no dispersion term, so can put a state that dispersion binds, as it does a large adsorbed molecule, far too high. The methods' agreement is therefore also counted without it."], "members": [{"member": "Al", "r²SCAN+rVV10": 0.78, "HSE06-D3(BJ)": 0.81, "rev-vdW-DF2": 0.73, "RPBE": 0.84}, {"member": "In", "r²SCAN+rVV10": 0.37, "HSE06-D3(BJ)": 0.34, "rev-vdW-DF2": 0.33, "RPBE": 0.37}], "agreement": {"margin": 0.03, "all methods but RPBE": {"on_each_member's_sign": {"agree": 2, "disagree": 0}, "on_each_pair's_order": {"agree": 1, "disagree": 0}}, "all methods": {"on_each_member's_sign": {"agree": 2, "disagree": 0}, "on_each_pair's_order": {"agree": 1, "disagree": 0}}, "HSE06-D3(BJ) against r²SCAN+rVV10": {"on_each_member's_sign": {"agree": 2, "disagree": 0}, "on_each_pair's_order": {"agree": 1, "disagree": 0}, "mean_difference": 0.0, "mean_absolute_difference_as_percent_of_the_mean_size": 5.2, "mean_absolute_difference_in_changes_between_members_as_percent_of_their_mean_size": 14.6}, "rev-vdW-DF2 against r²SCAN+rVV10": {"on_each_member's_sign": {"agree": 2, "disagree": 0}, "on_each_pair's_order": {"agree": 1, "disagree": 0}, "mean_difference": -0.045, "mean_absolute_difference_as_percent_of_the_mean_size": 7.8, "mean_absolute_difference_in_changes_between_members_as_percent_of_their_mean_size": 2.4}, "RPBE against r²SCAN+rVV10": {"on_each_member's_sign": {"agree": 2, "disagree": 0}, "on_each_pair's_order": {"agree": 1, "disagree": 0}, "mean_difference": 0.03, "mean_absolute_difference_as_percent_of_the_mean_size": 5.2, "mean_absolute_difference_in_changes_between_members_as_percent_of_their_mean_size": 14.6}}}, {"quantity": "the reaction energy, in eV", "methods_and_checks": ["Plane-wave PAW DFT on slabs in the DFT code, with no zero-point terms. A learned potential proposed the structures, r²SCAN+rVV10 converged them, and any other method is a single point on those. This sort of step hasn't been checked against measurements. Where 17 of our saddles' energies from the gas were set against experiments, mostly for small molecules on silicon and metals, r²SCAN+rVV10 was off by 0.38 eV on average (70% of their mean size), and too low in 16. On the same structures the error was 0.30 eV (55%) in rev-vdW-DF2, 0.28 eV (51%) in RPBE. RPBE has no dispersion term, so can put a state that dispersion binds, as it does a large adsorbed molecule, far too high. The methods' agreement is therefore also counted without it."], "members": [{"member": "Al", "r²SCAN+rVV10": -0.58, "HSE06-D3(BJ)": -0.6, "rev-vdW-DF2": -0.38, "RPBE": -0.3}, {"member": "In", "r²SCAN+rVV10": -1.08, "HSE06-D3(BJ)": -1.11, "rev-vdW-DF2": -0.91, "RPBE": -0.83}], "agreement": {"margin": 0.03, "all methods but RPBE": {"on_each_member's_sign": {"agree": 2, "disagree": 0}, "on_each_pair's_order": {"agree": 1, "disagree": 0}}, "all methods": {"on_each_member's_sign": {"agree": 2, "disagree": 0}, "on_each_pair's_order": {"agree": 1, "disagree": 0}}, "HSE06-D3(BJ) against r²SCAN+rVV10": {"on_each_member's_sign": {"agree": 2, "disagree": 0}, "on_each_pair's_order": {"agree": 1, "disagree": 0}, "mean_difference": -0.025, "mean_absolute_difference_as_percent_of_the_mean_size": 3.0, "mean_absolute_difference_in_changes_between_members_as_percent_of_their_mean_size": 2.0}, "rev-vdW-DF2 against r²SCAN+rVV10": {"on_each_member's_sign": {"agree": 2, "disagree": 0}, "on_each_pair's_order": {"agree": 1, "disagree": 0}, "mean_difference": 0.185, "mean_absolute_difference_as_percent_of_the_mean_size": 22.3, "mean_absolute_difference_in_changes_between_members_as_percent_of_their_mean_size": 6.0}, "RPBE against r²SCAN+rVV10": {"on_each_member's_sign": {"agree": 2, "disagree": 0}, "on_each_pair's_order": {"agree": 1, "disagree": 0}, "mean_difference": 0.265, "mean_absolute_difference_as_percent_of_the_mean_size": 31.9, "mean_absolute_difference_in_changes_between_members_as_percent_of_their_mean_size": 6.0}}}]}